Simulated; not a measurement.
{"formula": "InP4N7", "space_group": "Pmn2_1", "property": "surface energy and band edges", "of": {"face": "(1 0 0)", "termination": "half a plane of InN, with P at 1.46 Å beneath it as cut"}, "method": {"name": "r²SCAN on a slab", "program": "dft"}, "notes": ["The cut leaves half of one plane on each side, and a face that ends in a whole plane can have very different values.", "The cut breaks 8.6 In–N (2.81 to 2.83 Å) and 4.3 P–N (1.59 Å) bonds per nm², for the two new faces together.", "The slab is bare and stoichiometric. A learned potential (PET-OMat) chose its cut and starting positions, from which r²SCAN relaxed it.", "The remaining notes are on the crystal's structure and ground state.", "The gap in r²SCAN is typically 20 to 30% too narrow, by our tests."], "caution": "Some of these results are doubtful; see the notes after them.", "structure": {"cell": {"a": 12.233, "b": 4.982, "c": 4.672}, "sites": [["In", "2a", 0, 0.1729, 0], ["P", "4b", 0.119, 0.673, 0.4816], ["P", "4b", 0.2477, 0.8212, 0.9547], ["N", "2a", 0, 0.7485, 0.3692], ["N", "4b", 0.1345, 0.7532, 0.8101], ["N", "4b", 0.1511, 0.3699, 0.4084], ["N", "4b", 0.2133, 0.8794, 0.3066]], "relaxed_in": "r²SCAN", "starting_structure": "a calculated one from the Alexandria database", "slab": {"atoms": 48, "thickness_A": 12.2, "surface_cell": {"a": 4.67, "b": 9.96, "gamma": 90.0}}}, "values": {"surface_energy_J_per_m2": null, "ionisation_energy_eV": null, "electron_affinity_eV": null}, "ground_state": {"method": "r²SCAN", "program": "dft", "energy_above_hull_meV_per_atom": 61, "magnetic_order": "none"}, "notes_on_the_results": {"notes": ["More than 3.5 Å below the face, neighbouring atoms move 0.5 Å against each other as the slab relaxes, so it may no longer be a piece of this crystal. So its figures are unreliable, and none is given as a value."], "on_the_method": {"known_error": "None applies, since it gives no value."}}, "run_times": {"this_property": ["The learned potential PET-OMat, first guess at the structure, which DFT may not use (24 atoms): 10 s on 4 vCPUs (AMD EPYC).", "The learned potential PET-OMat, screening and relaxations of candidate slabs, 3 runs (at most 128 atoms): from 2.9 min (1 face) to 14 min (13 faces) on 16 vCPUs (AMD EPYC), summing to 21 min.", "r²SCAN relaxation in a fixed cell, 10 runs (cell with vacuum): from 15 s (24 atoms, 16 k-points, 5 steps) to 3.3 min (120 atoms, 24 k-points, 9 steps) on 16 vCPUs (AMD EPYC), summing to 11 min.", "r²SCAN single point, 15 runs: from 11 s (24 atoms, 25 k-points, cell with vacuum) to 2.9 min (120 atoms, 55 k-points, cell with vacuum) on 16 vCPUs, summing to 18 min.", "r²SCAN single point, 4 runs: from 13 s (24 atoms, 50 k-points) to 23 s (72 atoms, 3 k-points, cell with vacuum) on 4 vCPUs (AMD EPYC), summing to 65 s.", "r²SCAN single point with band energies, 2 runs (120 atoms, bands at 18 k-points, cell with vacuum): 1.7 min (10 k-points) and 4.0 min (55 k-points) on 16 vCPUs (AMD EPYC).", "r²SCAN single point with band energies, 2 runs (24 atoms, bands at 1 k-point): 13 s (18 k-points) and 15 s (36 k-points) on 4 vCPUs (AMD EPYC).", "HSE06 single point with band energies (24 atoms, 18 k-points, bands at 7 k-points): 18 s on 16 vCPUs (AMD EPYC).", "HSE06 single point, 2 runs (cell with vacuum): 44 s (24 atoms, 25 k-points) and 51 s (72 atoms, 3 k-points) on 16 vCPUs (AMD EPYC).", "Together these used 15 vCPU-hours.", "These runs were for 4 cuts of its faces together."]}}